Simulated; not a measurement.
{"material": "amorphous SiO₂/largely crystalline HfO₂ with an oxide layer of 50% Be and 50% Ge", "family": "dipole layers between amorphous silica and largely crystalline hafnia", "design": {"dopant": "Be", "codopant": "Ge", "share": 50}, "added_cations_1e14_per_cm2": {"Be": 3.63, "Ge": 3.63}, "method": "Learned potentials made this structure. NEP89 quenched the two films, and PET-MAD relaxed them, and then, with every mass set to 25 u, melted the middle of the stack at 5000 K, held it at 3200 K for 4.5 ps, cooled it to 1400 K in 9 ps and then to 100 K, and relaxed it. r²SCAN at 500 eV (PAW, Γ point, dipole correction) then relaxed it for up to 12 steps, towards 0.12 eV/Å. Atoms tagged 0 stayed where the potentials put them, and those tagged 2 moved as one body. The undoped stacks' and crystalline oxides' values were calculated beforehand in the DFT code, with the same PAW files. A threshold shift is the vacuum step of a blank, which is the same stack with a layer of HfO₂, less this stack's.", "check_against_measurements": "This method missed its check: for six elements, differences between mean shifts were 0.32 V off, where 0.25 was allowed and predicting no change gives 0.44. That supports a large change's direction, and not its size. The other quantities are unchecked. No measured shift was compared for Be. No measured shift was compared for Ge.", "limits": "There is no silicon channel, gate metal or fixed charge, and the layer was put at the interface by hand. The potentials have no explicit long-range electrostatics. PET-MAD's energies favour large dipoles more than r²SCAN's do, so it probably exaggerates differences between layers. The slab's free faces can set its gap. The melt's height is fixed by an assumed volume for each oxide, which the added thickness mostly repeats.", "note": "This is one small glass. Its step scatters from glass to glass by 0.6 to 1.2 V, depending on the layer, so only the mean of many is a prediction. A state's shares are as the DFT code divides it among the atoms, and another division would give other shares.", "zero_of_the_shifts": "The blank only adds HfO₂ to HfO₂, which should shift nothing, yet its vacuum step lies 0.26 ± 0.05 V from that of the stack with no layer, for an unknown cause. So the zero of these shifts is unsure by about that much, and those from the blank were mostly more negative than the measured ones.", "threshold_shift_of_all_cells_V": {"mean": 0.158, "standard_error": 0.072, "cells": 126, "mean_from_the_stack_with_no_layer": 0.423}, "r2SCAN": {"vacuum_step_hafnia_less_silica_eV": -1.472, "slab_gap_eV": 4.499, "highest_filled_state_shares": {"Si": 0.01, "O": 0.95, "Hf": 0.04, "Ge": 0.0, "Be": 0.0}, "lowest_empty_state_shares": {"Si": 0.02, "O": 0.54, "Hf": 0.26, "Ge": 0.14, "Be": 0.03}, "threshold_shift_V": -0.307, "largest_force_left_eV_per_angstrom": 0.053, "dopants": {"Be": {"effective_coordination_number": 3.02, "oxygen_bond_angstrom": 1.557, "share_of_its_oxygens_on_Si": 0.55, "share_of_its_oxygens_on_Hf": 0.45}, "Ge": {"effective_coordination_number": 3.95, "oxygen_bond_angstrom": 1.753, "share_of_its_oxygens_on_Si": 0.25, "share_of_its_oxygens_on_Hf": 0.81}}, "Si_O_Si_bridges": 42, "oxygens_on_one_Si": 12, "O_O_bonds": 0}, "structure_from_the_learned_potentials": {"cell_angstrom": [10.5, 10.5, 28.0], "elements": "Si O O Si O O O O O O O O O O Si O O O O Si O Si O Si O O O Si O O Si O Si Si O O O O O Si O O Si Si Si Si Si O O O O O O Si Si O O O Si Si Si Si O O O O O O Si Si O O O O O Hf O O Hf Hf O O O Hf Hf O Hf O Hf O O Hf O O O O O O O O O O Hf Hf O Hf O Hf Hf Hf O O Hf O O O O O O O O Hf O O O O O O Hf O O Hf O Hf Hf O Hf O Hf Hf Hf O O O O O O Ge O Be Ge Ge O Be O O O O O O O Ge Be Be", "tags": "01100000110010110111111101010010011001101110101111100110110000110000011012222112121222122211122222122121112111112111221112112121122211112221212211111111111111111111", "positions_angstrom": [[5.218, 5.362, 7.856], [1.032, 5.838, 11.854], [8.71, 3.562, 9.266], [4.324, 3.213, 5.967], [1.137, 1.319, 5.783], [6.629, 0.207, 5.986], [0.399, 10.289, 7.937], [4.559, 6.758, 7.297], [2.822, 3.102, 10.111], [4.576, 2.038, 11.811], [2.836, 3.386, 5.325], [2.194, 7.564, 6.513], [0.897, 8.537, 9.894], [7.838, 1.337, 8.103], [1.453, 3.106, 9.23], [9.373, 5.968, 10.232], [4.456, 1.588, 6.096], [8.923, 9.272, 9.443], [6.074, 7.029, 11.391], [0.489, 1.32, 11.567], [5.31, 5.466, 9.445], [4.288, 9.933, 9.235], [3.374, 0.561, 9.889], [5.995, 2.872, 11.707], [0.028, 6.51, 5.365], [1.678, 8.966, 12.661], [10.154, 7.907, 7.518], [9.961, 6.273, 11.757], [5.563, 3.87, 5.091], [4.366, 4.037, 7.39], [3.278, 1.778, 10.924], [4.326, 9.26, 6.145], [7.028, 4.199, 5.793], [9.638, 4.878, 9.02], [10.227, 10.328, 11.495], [3.38, 8.829, 8.509], [7.637, 2.713, 6.001], [5.248, 9.279, 10.326], [6.956, 2.437, 12.889], [1.472, 2.885, 6.062], [3.612, 5.852, 11.474], [7.495, 9.35, 11.65], [6.011, 8.639, 11.57], [0.607, 7.782, 6.195], [2.448, 5.475, 12.541], [0.201, 0.11, 6.316], [8.68, 10.088, 10.808], [5.746, 4.466, 11.854], [2.108, 1.153, 11.921], [1.845, 0.839, 14.532], [2.761, 6.227, 16.475], [1.792, 2.91, 7.653], [9.182, 0.542, 6.004], [5.173, 5.719, 11.037], [7.853, 2.201, 9.471], [9.522, 5.233, 7.414], [6.441, 2.624, 10.145], [0.522, 2.023, 10.094], [10.381, 8.952, 8.75], [7.81, 1.194, 6.501], [5.103, 0.162, 6.538], [3.623, 8.076, 7.084], [0.691, 4.505, 9.292], [8.406, 1.158, 10.582], [5.194, 0.178, 8.145], [0.514, 9.245, 5.481], [6.644, 5.122, 7.088], [0.252, 3.848, 5.589], [9.777, 5.136, 5.827], [10.285, 9.709, 15.98], [2.252, 4.052, 13.264], [8.309, 4.967, 5.105], [3.574, 3.451, 15.674], [5.463, 8.426, 21.084], [5.464, 5.707, 20.9], [1.966, 6.962, 22.481], [1.965, 5.708, 20.9], [5.775, 2.264, 18.063], [9.104, 5.927, 18.821], [5.461, 1.706, 22.473], [7.212, 10.104, 19.23], [3.711, 0.413, 22.838], [3.696, 9.743, 19.256], [7.212, 9.544, 21.37], [0.213, 4.299, 21.387], [1.96, 3.181, 21.091], [1.986, 4.58, 15.243], [7.209, 2.854, 22.907], [8.96, 1.706, 22.476], [8.962, 3.185, 21.094], [3.869, 7.007, 18.717], [3.949, 3.28, 17.543], [8.632, 2.094, 17.858], [7.212, 8.108, 22.903], [1.956, 0.458, 20.886], [8.967, 5.712, 20.906], [8.959, 0.459, 20.887], [1.965, 8.428, 21.083], [0.015, 4.418, 19.324], [0.21, 2.853, 22.909], [5.461, 0.455, 20.886], [5.571, 4.713, 17.191], [3.712, 4.296, 21.38], [1.876, 0.099, 18.638], [1.864, 4.18, 17.515], [5.525, 5.92, 18.81], [3.714, 8.11, 22.902], [2.166, 5.969, 18.631], [7.253, 3.487, 17.168], [0.005, 3.224, 17.696], [8.958, 9.398, 17.018], [3.806, 4.501, 19.229], [5.464, 6.96, 22.482], [6.916, 9.477, 14.781], [8.163, 6.86, 15.428], [9.713, 0.62, 15.315], [7.209, 0.412, 22.842], [3.716, 5.665, 22.855], [7.217, 7.091, 18.195], [0.341, 6.825, 18.49], [3.365, 1.434, 18.094], [3.714, 9.545, 21.366], [7.252, 4.585, 19.226], [7.911, 4.092, 15.039], [7.214, 5.665, 22.86], [0.532, 2.995, 15.639], [8.964, 8.431, 21.092], [0.132, 9.649, 19.33], [9.07, 0.308, 18.77], [5.463, 3.18, 21.088], [0.221, 5.666, 22.863], [1.959, 1.706, 22.474], [8.997, 4.647, 17.283], [5.289, 0.416, 18.733], [7.32, 8.222, 16.485], [5.883, 10.059, 16.972], [0.214, 9.546, 21.368], [0.208, 0.412, 22.843], [8.966, 6.963, 22.488], [3.052, 10.13, 13.676], [7.212, 4.299, 21.385], [3.031, 8.869, 15.158], [3.71, 2.854, 22.903], [0.218, 8.109, 22.902], [8.974, 5.573, 12.854], [0.456, 1.581, 18.684], [10.465, 8.628, 14.84], [3.568, 7.26, 15.327], [10.07, 7.859, 12.159], [5.748, 8.577, 14.246], [6.052, 0.44, 15.409], [8.983, 5.49, 14.636], [10.355, 2.078, 12.863], [0.722, 8.803, 11.378], [2.848, 6.298, 13.97], [1.066, 9.982, 16.924], [0.152, 5.509, 15.058], [5.092, 8.889, 12.901], [6.866, 1.989, 15.561], [5.341, 7.51, 15.338], [4.638, 0.595, 14.483], [0.353, 1.671, 14.518], [0.419, 8.398, 13.439], [7.276, 2.867, 14.282]]}, "structure_after_r2SCAN": {"cell_angstrom": [10.5, 10.5, 28.0], "elements": "Si O O Si O O O O O O O O O O Si O O O O Si O Si O Si O O O Si O O Si O Si Si O O O O O Si O O Si Si Si Si Si O O O O O O Si Si O O O Si Si Si Si O O O O O O Si Si O O O O O Hf O O Hf Hf O O O Hf Hf O Hf O Hf O O Hf O O O O O O O O O O Hf Hf O Hf O Hf Hf Hf O O Hf O O O O O O O O Hf O O O O O O Hf O O Hf O Hf Hf O Hf O Hf Hf Hf O O O O O O Ge O Be Ge Ge O Be O O O O O O O Ge Be Be", "tags": "01100000110010110111111101010010011001101110101111100110110000110000011012222112121222122211122222122121112111112111221112112121122211112221212211111111111111111111", "positions_angstrom": [[5.218, 5.362, 7.856], [1.041, 5.888, 11.757], [8.71, 3.568, 9.27], [4.324, 3.213, 5.967], [1.137, 1.319, 5.783], [6.629, 0.207, 5.986], [0.399, 10.289, 7.937], [4.559, 6.758, 7.297], [2.823, 3.105, 10.089], [4.574, 2.035, 11.784], [2.836, 3.386, 5.325], [2.194, 7.564, 6.513], [0.917, 8.52, 9.861], [7.838, 1.337, 8.103], [1.451, 3.112, 9.216], [9.363, 6.009, 10.165], [4.456, 1.588, 6.096], [8.924, 9.27, 9.437], [6.132, 7.014, 11.368], [0.489, 1.316, 11.506], [5.363, 5.457, 9.432], [4.296, 9.926, 9.226], [3.388, 0.544, 9.897], [5.984, 2.872, 11.655], [0.028, 6.51, 5.365], [1.704, 8.938, 12.593], [10.154, 7.907, 7.518], [9.962, 6.294, 11.681], [5.563, 3.87, 5.091], [4.366, 4.037, 7.39], [3.278, 1.784, 10.9], [4.326, 9.26, 6.145], [7.028, 4.199, 5.793], [9.635, 4.882, 9.005], [10.238, 10.325, 11.457], [3.38, 8.829, 8.509], [7.637, 2.713, 6.001], [5.281, 9.254, 10.276], [6.99, 2.408, 12.783], [1.472, 2.885, 6.062], [3.631, 5.913, 11.374], [7.501, 9.358, 11.631], [6.035, 8.624, 11.525], [0.607, 7.782, 6.195], [2.46, 5.507, 12.416], [0.201, 0.11, 6.316], [8.684, 10.098, 10.793], [5.718, 4.458, 11.841], [2.102, 1.152, 11.876], [1.884, 0.815, 14.453], [2.762, 6.17, 16.334], [1.792, 2.91, 7.653], [9.182, 0.542, 6.004], [5.202, 5.727, 11.01], [7.85, 2.21, 9.458], [9.522, 5.233, 7.414], [6.422, 2.63, 10.092], [0.517, 2.013, 10.04], [10.381, 8.952, 8.75], [7.81, 1.194, 6.501], [5.103, 0.162, 6.538], [3.623, 8.076, 7.084], [0.684, 4.506, 9.295], [8.41, 1.168, 10.568], [5.194, 0.178, 8.145], [0.514, 9.245, 5.481], [6.644, 5.122, 7.088], [0.252, 3.848, 5.589], [9.777, 5.136, 5.827], [10.305, 9.621, 15.843], [2.273, 4.06, 13.091], [8.309, 4.967, 5.105], [3.593, 3.409, 15.481], [5.503, 8.352, 20.894], [5.504, 5.634, 20.709], [2.006, 6.888, 22.291], [2.005, 5.634, 20.709], [5.804, 2.196, 17.883], [9.143, 5.883, 18.64], [5.501, 1.632, 22.282], [7.252, 10.026, 19.044], [3.751, 0.34, 22.647], [3.737, 9.675, 19.068], [7.252, 9.47, 21.18], [0.253, 4.225, 21.197], [2.0, 3.108, 20.9], [2.003, 4.541, 15.08], [7.249, 2.78, 22.717], [9.0, 1.633, 22.285], [9.002, 3.111, 20.904], [3.898, 6.922, 18.55], [3.975, 3.208, 17.344], [8.68, 2.035, 17.696], [7.252, 8.034, 22.713], [1.996, 0.384, 20.696], [9.007, 5.639, 20.715], [8.999, 0.386, 20.696], [2.005, 8.355, 20.893], [0.071, 4.376, 19.147], [0.25, 2.779, 22.718], [5.501, 0.382, 20.695], [5.6, 4.638, 17.008], [3.752, 4.222, 21.189], [1.922, 0.044, 18.466], [1.904, 4.105, 17.349], [5.548, 5.838, 18.628], [3.754, 8.036, 22.712], [2.186, 5.885, 18.465], [7.292, 3.428, 17.021], [0.036, 3.161, 17.547], [8.98, 9.327, 16.871], [3.843, 4.418, 19.044], [5.503, 6.886, 22.292], [6.956, 9.394, 14.627], [8.175, 6.812, 15.311], [9.732, 0.516, 15.148], [7.249, 0.338, 22.652], [3.756, 5.591, 22.664], [7.246, 7.018, 18.059], [0.372, 6.774, 18.318], [3.405, 1.361, 17.896], [3.754, 9.471, 21.176], [7.284, 4.496, 19.04], [7.933, 4.051, 14.907], [7.254, 5.591, 22.67], [0.54, 2.946, 15.506], [9.004, 8.357, 20.902], [0.17, 9.586, 19.15], [9.112, 0.244, 18.59], [5.503, 3.107, 20.898], [0.261, 5.592, 22.672], [1.999, 1.632, 22.284], [9.04, 4.596, 17.121], [5.322, 0.357, 18.551], [7.331, 8.166, 16.366], [5.922, 9.999, 16.801], [0.254, 9.473, 21.178], [0.248, 0.338, 22.653], [9.006, 6.89, 22.298], [3.089, 10.111, 13.59], [7.252, 4.225, 21.194], [3.084, 8.854, 15.075], [3.75, 2.78, 22.713], [0.258, 8.036, 22.711], [8.98, 5.555, 12.749], [0.502, 1.523, 18.527], [10.505, 8.5, 14.757], [3.582, 7.228, 15.22], [10.06, 7.871, 12.099], [5.764, 8.5, 14.149], [6.123, 0.378, 15.24], [8.998, 5.449, 14.526], [10.354, 2.079, 12.793], [0.735, 8.792, 11.331], [2.859, 6.297, 13.853], [1.084, 9.937, 16.768], [0.172, 5.458, 14.918], [5.08, 8.848, 12.832], [6.949, 1.91, 15.418], [5.358, 7.446, 15.238], [4.69, 0.575, 14.355], [0.372, 1.607, 14.416], [0.455, 8.347, 13.354], [7.321, 2.823, 14.17]]}, "run_times": ["melt and quench of 2 cells with the learned potential PET-MAD, 64 runs (164 atoms): 3,076 to 6,267 s each on 4 vCPUs (AMD EPYC).", "r²SCAN relaxation, 128 runs (164 atoms): 103 to 547 s each on 16 vCPUs (AMD EPYC, Intel Xeon).", "HSE06 single point, 4 runs (164 atoms): 415 to 1,285 s each on 16 vCPUs (AMD EPYC, Intel Xeon)."]}